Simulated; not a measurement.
{"formula": "U2N2Se", "space_group": "P-3m1", "property": "Bader charges", "method": {"name": "r²SCAN, with Bader's analysis of the density", "program": "our DFT code", "known_error": "In our tests on over 100 crystals, our DFT code's and VASP's mean charges of an element differed by 0.01 e in the median, and by about 0.3 e at most, in perchlorates, where our DFT code's match a calculation with all the electrons."}, "notes": ["A Bader charge is not an oxidation state: in a salt it's usually smaller, and in an alloy it also counts how the atoms share the space.", "Our own script averages the atoms' charges, and gives any maximum of the density on a bond between two like atoms of a non-metal or metalloid to those atoms.", "Electrons between the atoms, as in an electride, count as an atom's unless the density has a maximum there.", "The values leave out spin–orbit coupling.", "The remaining notes are on the crystal's structure and ground state.", "A partly filled 5f shell has several states in r²SCAN, and a calculation can end in one that is up to 0.1 eV per atom above the lowest, with another gap and another ranking of the magnetic orders. In our tests, r²SCAN's volumes for metals with moments on uranium ran from 4% too small to 7% too large. In our tests against measurement, r²SCAN bound U₂N₃ too strongly, by 0.12 to 0.15 eV per atom, though it had UN's formation energy right.", "DFT can miss strong correlation in the 5f bands of uranium, so the real states at the Fermi level may be quite different.", "r²SCAN can give a metal moments that are too large, or that the real one lacks, and can choose the wrong order."], "caution": "The crystal's structure or ground state is in some doubt; see the notes after the results.", "values": {"mean_charges_e": {"U": 2.16, "N": -1.58, "Se": -1.16}, "mean_basin_volumes_Å3": {"U": 18.3, "N": 13.1, "Se": 26.8}}, "structure": {"cell": {"a": 3.841, "c": 7.009}, "sites": [["U", "2d", "1/3", "2/3", 0.2975], ["N", "2d", "1/3", "2/3", 0.6263], ["Se", "1a", 0, 0, 0]], "relaxed_in": "r²SCAN", "starting_structure": "a calculated one from the Materials Project"}, "ground_state": {"method": "r²SCAN", "program": "our DFT code", "energy_above_hull_meV_per_atom": 0, "magnetic_order": "antiferromagnetic"}, "notes_on_the_results": {"notes": ["The remaining notes are on the crystal's structure and ground state.", "Learned potentials relaxed some other structures of this formula and put them higher, and DFT didn't calculate them, so one may still be lower.", "The ground state's moments on uranium are the spins alone, without the orbital moments that spin–orbit coupling brings. The real moments on uranium, and their order, may be quite different, and in many such metals they vanish."]}, "run_times": {"this_property": ["Our DFT code, r²SCAN single point with Bader charges (10 atoms, 676 k-points, spin-polarised): 22 s on 16 vCPUs (AMD EPYC)."]}}